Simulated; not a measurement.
{"formula": "Pd4Au", "space_group": "Immm", "property": "magnetic ordering temperature, exchange couplings and magnons", "method": {"name": "r²SCAN linear response, with a classical Monte Carlo", "program": "The DFT code and UppASD 6.0.2"}, "notes": ["The spins are turned slightly, with all the electrons free to relax, and the energy is mapped on E = −Σ J e·e over pairs of unit vectors, so a positive J favours parallel spins.", "The Curie–Weiss temperature is much rougher than an ordering temperature, and can have the wrong sign where couplings compete.", "A coupling's neighbours are the number of such pairs that an atom of its first site has, on average.", "An element's sites are numbered as they come in the structure.", "The values leave out spin–orbit coupling."], "caution": "Some of these results are doubtful; see the notes after them.", "structure": {"cell": {"a": 2.804, "b": 3.929, "c": 14.032}, "sites": [["Pd", "4i", 0, 0, 0.2016], ["Pd", "4i", 0, 0, 0.3973], ["Au", "2a", 0, 0, 0]], "relaxed_in": "r²SCAN", "starting_structure": "a calculated one from the Alexandria database"}, "values": {"curie_temperature_K": 248, "mean_field_temperature_K": 315, "curie_weiss_temperature_K": 314, "model_keeps_the_order": true, "magnon_bandwidth_meV": 672, "spin_wave_stiffness_meV_Å2": 760, "exchange_stiffness_pJ_per_m": 5.3, "mean_spins_with_what_they_induce_μB": {"Pd1": 0.38, "Pd2": 0.29}, "chief_couplings": [{"pair": "Pd1–Pd2", "distance_Å": 2.75, "neighbours": 1, "J_meV": 5.9}, {"pair": "Pd1–Pd2", "distance_Å": 2.78, "neighbours": 4, "J_meV": 6.4}, {"pair": "Pd1–Pd2", "distance_Å": 5.55, "neighbours": 4, "J_meV": 1.9}, {"pair": "Pd1–Pd1", "distance_Å": 2.77, "neighbours": 4, "J_meV": 8.6}, {"pair": "Pd1–Pd1", "distance_Å": 2.8, "neighbours": 2, "J_meV": 6.2}, {"pair": "Pd1–Pd1", "distance_Å": 3.93, "neighbours": 2, "J_meV": 2.6}, {"pair": "Pd2–Pd2", "distance_Å": 2.8, "neighbours": 2, "J_meV": 6.3}, {"pair": "Pd2–Pd2", "distance_Å": 2.88, "neighbours": 1, "J_meV": 5.8}]}, "ground_state": {"method": "r²SCAN", "program": "dft", "energy_above_hull_meV_per_atom": 13, "magnetic_order": "ferromagnetic", "kind_of_order_is_decided_in_this_method": false}, "notes_on_the_results": {"notes": ["In this calculation it is a metal.", "All of one atom's couplings add up to: Pd1 +94.0, Pd2 +63.0 meV. The model fades them out between 12 and 24 Å, and each sum is of the faded ones, though the chief couplings are given whole.", "In the model this order is stable against every small turn, so no spiral, canting or other order lies lower.", "Moments this small change their size as they turn, which the model leaves out, so the temperatures may be wrong by a factor of two or more.", "The magnons are from linear spin-wave theory without anisotropy. Their stiffness is the geometric mean of three principal values that run from 600 to 870 meV Å². The higher magnons would be broadened by the electrons' spin flips. The model holds these small moments at a fixed size, so its magnons may be far off.", "The response is on a k-mesh of 1,620 points, with a smearing of 0.1 eV.", "A metal's distant couplings converge slowly. In our test on 142 metals of up to 16 atoms, by the force theorem, a k-mesh 1.5 times as fine, with the couplings faded out by 36 Å, changed the mean-field temperature by a median 1%. It changed those stiffnesses and magnon speeds that we would give as values by a median 3%, and one in ten by over 14%, and it reversed the order's stability against small turns in 9 of the metals.", "The remaining notes are on the crystal's structure and ground state.", "The magnetic order is undecided, since the lowest states are too close to rank with confidence. DFT often gives a metal weak moments that the real one lacks, so this one's may not be real."]}, "run_times": {"this_property": ["r²SCAN single point (5 atoms, 240 k-points, spin-polarised, light settings): 9 s on 4 vCPUs (AMD EPYC).", "r²SCAN single point with exchange couplings (5 atoms, 1,620 k-points, spin-polarised): 5.5 min on 8 vCPUs (Intel Xeon).", "UppASD, classical Heisenberg Monte Carlo temperature scan with the model's ground state and spin waves (4 spins and 6,049 couplings per cell, supercells of some thousands of spins): 14 min on 4 vCPUs (AMD EPYC).", "Together these used 1.7 vCPU-hours."]}}